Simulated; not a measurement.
{"formula": "SrTe3O8", "space_group": "P4_2/m", "property": "dielectric response", "method": {"name": "r²SCAN perturbation theory, at 0 K", "program": "dft", "known_error": "In our tests against measurements, in r²SCAN, electronic permittivities of main-group and closed-shell compounds were typically 4% too high (65 crystals), and static ones from 20 to 40 were 16% off (20, mostly measured at room temperature)."}, "notes": ["The indices and the reflectance, at normal incidence, hold well below the gap and above the vibrations, and the polarisability is by Clausius and Mossotti's relation. A single permittivity is a mean over directions, and the single index and the reflectance follow from the mean electronic permittivity. The principal indices are listed lowest first, and the birefringence is their spread.", "Tensors have x along a and y in the plane of a and b, and a Born tensor is that of the atom at its site's listed position, with a row for each direction of the field. An element's sites are numbered in the structure's order.", "The listed frequencies are harmonic, at Γ and transverse, with each degenerate set given once. Stability away from Γ wasn't calculated.", "The values leave out spin–orbit coupling.", "The remaining notes are on the crystal's structure and ground state.", "The gap in r²SCAN is typically 20 to 30% too narrow, by our tests."], "caution": "Some of these results are doubtful; see the notes after them.", "structure": {"cell": {"a": 6.87, "c": 6.776}, "sites": [["Sr", "2e", 0, 0, 0.25], ["Te", "2c", 0, 0.5, 0], ["Te", "4j", 0.436, 0.2169, 0], ["O", "4j", 0.119, 0.2453, 0], ["O", "4j", 0.3231, 0.9541, 0], ["O", "8k", 0.1852, 0.5901, 0.1947]], "relaxed_in": "r²SCAN", "starting_structure": "a measured one from the Crystallography Open Database"}, "values": {"static_permittivity": 22.5, "electronic_permittivity": 4.71, "ionic_permittivity": 17.7, "refractive_index": 2.17, "principal_refractive_indices": [2.07, 2.07, 2.358], "birefringence": 0.288, "reflectance_below_the_gap": 0.136, "electronic_polarisability_Å3_per_formula_unit": 21.1, "static_permittivity_tensor": [[18.5, 0, 0], [0, 18.5, 0], [0, 0, 30.3]], "electronic_permittivity_tensor": [[4.28, 0, 0], [0, 4.28, 0], [0, 0, 5.56]], "born_charges_e": [{"site": "Sr", "mean": 2.68, "tensor": [[2.78, 0.15, 0], [-0.15, 2.78, 0], [0, 0, 2.48]]}, {"site": "Te1", "mean": 5.89, "tensor": [[5.25, -1.67, 0], [-0.5, 5.58, 0], [0, 0, 6.84]]}, {"site": "Te2", "mean": 4.88, "tensor": [[4.66, -1.03, 0], [-1.11, 3.5, 0], [0, 0, 6.48]]}, {"site": "O1", "mean": -2.41, "tensor": [[-3.24, 0.72, 0], [0.98, -2.39, 0], [0, 0, -1.6]]}, {"site": "O2", "mean": -1.98, "tensor": [[-2.17, 0.88, 0], [0.44, -2.34, 0], [0, 0, -1.42]]}, {"site": "O3", "mean": -2.39, "tensor": [[-1.71, -0.05, -0.36], [-0.13, -1.4, -0.19], [-1.03, -0.3, -4.06]]}], "infrared_active_frequencies_cm-1": [93, 112, 117, 161, 195, 217, 220, 263, 322, 353, 393, 433, 448, 485, 549, 576, 649, 720], "permittivity_that_each_adds": [3.5, 1.3, 0.19, 0.85, 0.96, 4.92, 0.35, 1.78, 1.3, 0.23, 0.11, 0.82, 0.12, 0.29, 0.65, 0.19, 0.18, 0.02], "other_optical_frequencies_cm-1": [43, 83, 89, 139, 143, 162, 205, 208, 211, 229, 248, 264, 266, 269, 278, 346, 389, 399, 435, 436, 443, 456, 466, 485, 526, 539, 543, 613, 629, 662, 672, 723, 726], "highest_polar_longitudinal_frequency_cm-1": 731}, "ground_state": {"method": "r²SCAN", "program": "dft", "energy_above_hull_meV_per_atom": 0, "magnetic_order": "none"}, "notes_on_the_results": {"notes": ["The k-mesh may be coarse for the vibrations. It wasn't refined further, since a small error in their forces would change the static permittivity by under 4%.", "Of the 17.7 that the ions add to the mean permittivity, 4.92 comes from the vibration at 217 cm⁻¹ (kinetic energy 86% O and 13% Te), 3.50 from that at 93 cm⁻¹ (47% Sr, 41% Te and 11% O) and 1.78 from that at 263 cm⁻¹ (93% O). The polar vibrations' mean frequency, weighted by what each adds and taken over inverse squares, is 155 cm⁻¹.", "The lowest optical vibration's kinetic energy is 71% Sr and 24% O, and the highest one's 99% O.", "The structure's symmetry forbids piezoelectricity."]}, "run_times": {"this_property": ["r²SCAN DFPT Γ-point phonons, permittivity and Born charges with their ground state (24 atoms, 36 k-points, further k-points of its own for the field's response): 92 s on 16 vCPUs (AMD EPYC)."]}}